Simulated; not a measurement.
{"material": "amorphous Al₅₀Si₅₀ oxynitride with 20% N", "family": "silicate, aluminate and oxynitride glasses", "design": {"Al": 50, "Mg": 0, "Sr": 0, "La": 0, "Y": 0, "Sc": 0, "Ta": 0, "Ti": 0, "nitrogen": 20}, "nominal_atomic_percent": {"Al": 19.3, "Si": 19.3, "O": 49.12, "N": 12.28}, "method": "A learned potential (a NEP fitted to r²SCAN) cooled 16 melts of about 399 atoms from 3760 K at 7 K/ps in LAMMPS. Anions were kept from pairing in the melts, and any percentage of N in the name is of the anions. The densities and neighbours are the potential's, at 300 K, over the 16 that stayed amorphous. The mean coordination counts the anions around a cation, which lie within 2.4 Å of Al and 2.1 Å of Si, or 0.1 Å more for nitrogen. The neighbours are counted in the same way. The rest are means over small cells, which the potential quenched faster. r²SCAN in the DFT code relaxed the atoms without spin, in a cell whose volume the potential had set, and HSE06 was run on the result. A gap lies between a cell's highest filled and lowest empty levels at Γ, so tail and defect states count. The formation energy is from the elements' crystals and O₂ and N₂ molecules, with no correction. The quench is many orders of magnitude faster than any real melt's, and the glass has no hydrogen or pores, so a deposited film may be denser or lighter. This composition may crystallise, unmix or lose nitrogen when it is really melted.", "check_against_measurements": {"summary": "This method's density was compared with 56 measurements on bulk silicate, aluminate and oxynitride glasses, of which 23 were new after the potential's last refit. It was 4% low on average and 11% low at worst, in the only glass with Ta, and a change between two glasses was off by 3.7% (root mean square). Only one glass had Ti, and every one with nitrogen also had Mg, Sr, Sc, Y or La. The number density is the same quantity over the known mean mass, so it has the same errors. No deposited film was compared, and nor was any gap, formation energy or coordination number.", "properties": {"density": {"bar": "met", "least_change_taken_as_resolved": "8%"}, "number density": {"bar": "met", "least_change_taken_as_resolved": "8%"}}}, "density_g_per_cm3": {"mean": 2.701, "standard_error": 0.013}, "atoms_per_nm3": {"mean": 80.506, "standard_error": 0.386}, "mean_coordination": {"mean": 4.146, "standard_error": 0.009}, "formation_energy_ev_per_atom": {"mean": -2.58, "standard_error": 0.008}, "r2scan_gap_ev": {"mean": 3.733, "standard_error": 0.103}, "hse06_gap_ev": {"mean": 4.675, "standard_error": 0.108}, "each_glass_density_g_per_cm3": [2.686, 2.697, 2.718, 2.673, 2.651, 2.698, 2.677, 2.769, 2.673, 2.739, 2.692, 2.79, 2.591, 2.653, 2.772, 2.74], "neighbours": {"Al": {"O": {"number": 3.467, "distance_angstrom": 1.824}, "N": {"number": 0.818, "distance_angstrom": 1.899}}, "Si": {"O": {"number": 2.787, "distance_angstrom": 1.643}, "N": {"number": 1.219, "distance_angstrom": 1.724}}}, "small_cells": {"asked": 6, "relaxed": 6, "with_hse06": 6, "whose_relaxation_ended_early": 0, "with_crystalline_order": 0}, "run_times": ["a learned potential's quench at 7 K/ps in LAMMPS, 4 melts to a run, 4 runs (399 atoms): 4,614 to 4,731 s each on 4 vCPUs (AMD EPYC).", "a learned potential's quench of 6 small cells in LAMMPS (83 atoms): 305 s on 4 vCPUs (AMD EPYC).", "r²SCAN relaxation, 6 runs (80 to 83 atoms): 34 to 77 s each on 16 vCPUs (AMD EPYC, Intel Xeon).", "r²SCAN single point, 6 runs (80 to 83 atoms): 7 to 18 s each on 16 vCPUs (AMD EPYC, Intel Xeon).", "HSE06 single point, 6 runs (80 to 83 atoms): 14 to 30 s each on 16 vCPUs (AMD EPYC, Intel Xeon)."]}